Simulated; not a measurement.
{"material": "amorphous C₈₄H₁₆ at 2.822 g/cm³", "nominal_atomic_percent": {"C": 84.0, "H": 16.0}, "how_its_cells_were_made": "Learned potentials (NEPs) cooled 6 melts of about 112 atoms (starting temperature 4000 K) at 35 to 560 K/ps, at the stated density. Of several coolings of each, the amorphous one of lowest energy was annealed by the learned potential PET-MAD. The amorphous ones were 6 from NEP89. VASP, in r²SCAN+rVV10 without spin, then relaxed each glass's atoms at 0 K. Springs hindered gas molecules from forming while it was hot. The density is an input. So fast a quench leaves far more dangling bonds than a real film has, and the composition may really crystallise or unmix.", "cell": "Number 5 of 6. One cell's values scatter about the glass's.", "atoms_in_the_cell": {"C": 95, "H": 18}, "structure": {"method": "A learned potential's quench, last relaxed in r²SCAN+rVV10 by our DFT code.", "cubic_cell_side_angstrom": 8.803, "positions_angstrom": {"C": [[3.79, 4.24, 2.69], [2.91, 8.04, 8.6], [0.4, 6.68, 6.63], [7.41, 0.11, 7.0], [6.34, 1.03, 7.12], [0.33, 4.7, 4.94], [1.51, 0.46, 7.06], [1.68, 1.77, 7.16], [0.25, 5.38, 6.32], [0.41, 1.34, 1.24], [7.21, 5.41, 3.49], [6.05, 8.65, 3.07], [7.85, 3.79, 1.6], [7.07, 7.77, 2.8], [3.73, 4.24, 6.72], [7.46, 6.89, 3.9], [7.39, 2.95, 6.14], [0.26, 6.13, 0.32], [4.92, 5.17, 2.38], [2.04, 2.32, 8.49], [0.82, 2.39, 0.5], [0.93, 5.73, 3.94], [7.78, 2.67, 2.6], [7.73, 6.1, 1.08], [4.87, 6.38, 1.6], [2.53, 3.17, 4.46], [7.86, 8.52, 5.64], [3.53, 0.91, 5.01], [7.75, 7.58, 1.56], [2.18, 8.37, 3.39], [0.49, 7.76, 1.84], [5.69, 1.29, 8.34], [7.12, 2.97, 3.84], [6.66, 4.19, 5.66], [0.41, 3.73, 0.9], [5.35, 3.78, 5.06], [4.55, 6.13, 5.46], [4.32, 3.07, 7.09], [5.93, 4.83, 3.12], [2.35, 0.16, 4.74], [5.72, 3.48, 3.64], [6.19, 0.6, 0.7], [3.54, 2.22, 5.11], [0.35, 7.68, 5.56], [4.44, 2.13, 8.23], [3.2, 4.52, 4.13], [0.57, 4.78, 8.62], [1.12, 6.41, 1.52], [6.66, 5.45, 0.23], [3.66, 7.46, 7.68], [4.62, 2.93, 2.78], [8.5, 4.57, 7.44], [0.67, 8.13, 3.26], [4.19, 4.71, 5.28], [8.66, 0.61, 3.53], [4.88, 6.74, 7.86], [7.24, 8.47, 0.5], [5.49, 8.21, 4.43], [0.66, 5.36, 2.53], [1.48, 8.4, 8.36], [3.16, 7.08, 3.43], [4.83, 2.6, 5.78], [5.28, 6.11, 6.64], [7.16, 5.17, 7.71], [2.73, 4.51, 1.65], [1.33, 4.12, 2.03], [1.47, 8.66, 5.74], [0.29, 7.27, 8.03], [4.57, 1.69, 2.25], [1.1, 3.29, 5.0], [3.56, 6.96, 1.91], [2.4, 5.87, 4.17], [3.35, 1.8, 0.18], [1.11, 0.1, 1.05], [1.11, 2.92, 6.43], [3.35, 8.27, 1.19], [7.13, 1.96, 5.02], [8.48, 3.13, 7.0], [6.78, 7.59, 5.04], [0.2, 7.05, 4.18], [2.37, 0.23, 1.95], [5.36, 6.2, 0.22], [4.49, 7.06, 4.3], [3.49, 1.05, 1.44], [6.33, 5.15, 6.7], [5.78, 1.46, 5.77], [7.66, 4.4, 4.5], [8.03, 0.84, 4.72], [4.86, 0.33, 5.37], [2.57, 6.02, 1.27], [5.71, 0.78, 2.09], [8.02, 5.18, 2.24], [8.52, 1.54, 2.45], [7.86, 8.22, 8.09], [6.66, 3.91, 0.67]], "H": [[0.52, 2.6, 4.42], [2.46, 6.2, 5.21], [1.6, 4.79, 8.28], [5.72, 3.6, 1.08], [2.42, 2.63, 3.52], [3.2, 7.31, 6.71], [6.79, 3.28, 8.61], [5.03, 6.39, 3.66], [1.68, 3.76, 6.81], [3.1, 4.02, 0.76], [3.17, 4.95, 7.32], [5.63, 7.03, 2.03], [8.44, 2.46, 7.9], [4.71, 8.54, 6.27], [6.58, 6.97, 5.87], [1.27, 3.32, 2.73], [2.3, 3.34, 8.28], [2.76, 6.04, 0.21]]}}, "density": {"method": "It's an input.", "g_per_cm3": 2.82}, "pressure": {"method": "The static pressure at that density, in r²SCAN+rVV10 by our DFT code.", "known_error": "It was within 1.5 GPa of VASP's in 19 films. It depends on the quench, and isn't a prediction of a deposited film's stress.", "caution": "Some of these results are doubtful; see the notes after them.", "gpa": 18.0, "notes_on_the_results": {"caution": ["At this density the quenched network is strongly compressed, so the values below aren't those of a film that is free of stress."]}}, "thermal_conductivity": {"method": "Calculated by the harmonic theory of Allen and Feldman, in r²SCAN+rVV10 without spin, by our plane-wave PAW DFT code. That relaxed the cell's atoms again at its volume, to 0.003 eV/Å, and found its force constants by perturbation theory, at 500 eV and the k-point (¼, ¼, ¼). They were interpolated to 4×4×4 wavevectors. The long-ranged forces of the Born charges are left out in this cell, where the filled and empty levels at that k-point, which may be a defect's, lie within 0.5 eV, and the levels there are smeared by 0.05 eV. A mode's diffusivity sums its couplings to the others by the heat flux, and we gave that sum's delta function a Gaussian's standard deviation of 3 meV, which is four spacings of the lower half of the modes. The modes have Bose–Einstein statistics, and the structure is frozen at every temperature. Anharmonicity, the long free paths of sound waves, any electrons' heat and a film's interfaces are left out.", "known_error": "It failed its check, and can read far too low. For 17 films of silicon nitride, silicon and carbon at room temperature, it gave a median 0.7 of the measured value, and 0.4 to 1.0 for eight in ten. It told them apart no better than one constant does. Hydrogenated silicon came out at a third of the measured value, and a bulk diamond-like carbon at under a tenth. Three carbon films read 0.8 to 1.5 at room temperature, and 0.4 to 0.9 at 100 K.", "cautions": ["Some of these results are doubtful; see the notes after them."], "at_300_k_w_per_m_k": 1.99, "along_x_y_and_z_at_300_k_w_per_m_k": [1.9, 1.86, 2.22], "by_temperature_w_per_m_k": {"100 K": 0.414, "150 K": 0.817, "200 K": 1.24, "250 K": 1.64, "300 K": 1.99, "400 K": 2.53, "500 K": 2.9, "600 K": 3.15}, "notes_on_the_results": {"cautions": ["In this cell, halving or doubling the Gaussian changes the value at 300 K by 12%.", "In this cell, halving or doubling the Gaussian changes the value at 100 K by 41%."]}}, "run_times": ["r²SCAN+rVV10 relaxation, perturbation theory and Allen–Feldman sums in our DFT code (113 atoms): 319 s on 16 vCPUs (AMD EPYC)."]}